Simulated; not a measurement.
{"formula": "Rb3Pu2TiSe6", "space_group": "C2/m", "property": "Bader charges", "method": {"name": "r²SCAN+rVV10, with Bader's analysis of the density", "program": "our DFT code", "known_error": "In our tests on over 100 crystals, our DFT code's and VASP's mean charges of an element differed by 0.01 e in the median, and by about 0.3 e at most, in perchlorates, where our DFT code's match a calculation with all the electrons."}, "notes": ["A Bader charge is not an oxidation state: in a salt it's usually smaller, and in an alloy it also counts how the atoms share the space.", "Our own script averages the atoms' charges, and gives any maximum of the density on a bond between two like atoms of a non-metal or metalloid to those atoms.", "The values leave out spin–orbit coupling.", "The remaining notes are on the crystal's structure and ground state.", "A partly filled 5f shell has several states in r²SCAN, and a calculation can end in one that is up to 0.1 eV per atom above the lowest, with another gap and another ranking of the magnetic orders.", "r²SCAN puts the filled 5f levels of plutonium too high and the empty ones too low, so the real gap may be much wider than r²SCAN's.", "r²SCAN+rVV10 can choose the wrong magnetic order, or give one to a crystal that really has none."], "caution": "The crystal's structure or ground state is in some doubt; see the notes after the results.", "values": {"mean_charges_e": {"Rb": 0.78, "Pu": 1.72, "Ti": 1.64, "Se": -1.24}, "mean_basin_volumes_Å3": {"Rb": 28.1, "Pu": 21.8, "Ti": 11.5, "Se": 36.0}}, "structure": {"cell": {"a": 7.197, "b": 12.591, "c": 8.22, "beta": 107.36}, "sites": [["Rb", "2a", 0, 0, 0], ["Rb", "4g", 0, 0.3272, 0], ["Pu", "4h", 0, 0.1656, 0.5], ["Ti", "2d", 0, 0.5, 0.5], ["Se", "4i", 0.2521, 0, 0.6971], ["Se", "8j", 0.2184, 0.3461, 0.6916]], "relaxed_in": "r²SCAN+rVV10", "starting_structure": "a calculated one from the Alexandria database"}, "ground_state": {"method": "r²SCAN+rVV10", "program": "our DFT code", "energy_above_hull_meV_per_atom": 37, "magnetic_order": "ferromagnetic", "kind_of_order_is_decided_in_this_method": false}, "notes_on_the_results": {"notes": ["The remaining notes are on the crystal's structure and ground state.", "The ground state's moments on plutonium are the spins alone, without the orbital moments that spin–orbit coupling brings. The real moments on plutonium, and their order, may be quite different, or they may vanish.", "The magnetic order is undecided, since the lowest states are too close to rank with confidence.", "The gap depends on the order: in r²SCAN+rVV10 and on the same k-points, another state, with opposed spins and no net moment, has a gap that is 0.07 eV wider."]}, "run_times": {"this_property": ["Our DFT code, r²SCAN+rVV10 single point with Bader charges (12 atoms, 144 k-points, spin-polarised): 3.7 min on 16 vCPUs (Intel Xeon)."]}}